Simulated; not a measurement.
{"formula": "Ra3TiTa2O9", "space_group": "P-1", "property": "Bader charges", "method": {"name": "r²SCAN+U (U = 1.4 eV on Ti), with Bader's analysis of the density", "program": "our DFT code", "known_error": "In our tests on over 100 crystals, our DFT code's and VASP's mean charges of an element differed by 0.01 e in the median, and by about 0.3 e at most, in perchlorates, where our DFT code's match a calculation with all the electrons."}, "notes": ["A Bader charge is not an oxidation state: in a salt it's usually smaller, and in an alloy it also counts how the atoms share the space.", "Our own script averages the atoms' charges, and gives any maximum of the density on a bond between two like atoms of a non-metal or metalloid to those atoms.", "The values leave out spin–orbit coupling.", "The remaining notes are on the crystal's structure and ground state.", "Nearly all the compounds of Ra from which the hull is built are copies of like elements' compounds, so a missing competing phase is likelier than usual.", "r²SCAN+U can choose the wrong magnetic order, or give one to a crystal that really has none.", "A U can give moments to a compound with one d electron that really has none, as it does the metal SrVO₃, and VO₂, whose ions really pair.", "With a U, an order of the d orbitals can distort a crystal far more than it really does."], "structure": {"cell": {"a": 5.87, "b": 5.878, "c": 7.217, "alpha": 90.2, "beta": 90.25, "gamma": 119.73}, "sites": [["Ra", "1a", 0, 0, 0], ["Ra", "2i", 0.3351, 0.6708, 0.3361], ["Ti", "1b", 0, 0, 0.5], ["Ta", "2i", 0.3327, 0.6655, 0.827], ["O", "1c", 0, 0.5, 0], ["O", "1d", 0.5, 0, 0], ["O", "1e", 0.5, 0.5, 0], ["O", "2i", 0.1724, 0.3461, 0.6782], ["O", "2i", 0.1724, 0.825, 0.6774], ["O", "2i", 0.3505, 0.176, 0.3214]], "relaxed_in": "r²SCAN+U (U = 1.4 eV on Ti)", "starting_structure": "a guess, made by putting other elements into another crystal's structure, with its cell estimated from like compounds, by learned potentials and a fit to DFT's volumes"}, "values": {"mean_charges_e": {"Ra": 1.61, "Ti": 1.75, "Ta": 2.89, "O": -1.38}, "mean_basin_volumes_Å3": {"Ra": 23.8, "Ti": 9.8, "Ta": 9.3, "O": 12.9}}, "ground_state": {"method": "r²SCAN+U", "program": "our DFT code", "energy_above_hull_meV_per_atom": 0, "magnetic_order": "antiferromagnetic"}, "notes_on_the_results": {"notes": ["The remaining notes are on the crystal's structure and ground state.", "The crystal's structure is within 0.1 Å of space group P-3m1.", "The crystal's relaxation began in space group P-3m1 with 15 atoms in the primitive cell, and didn't keep that symmetry."]}, "run_times": {"this_property": ["Our DFT code, r²SCAN+U single point with Bader charges (30 atoms, 90 k-points, spin-polarised): 4.7 min on 16 vCPUs (Intel Xeon)."]}}